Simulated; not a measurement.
{"material": "amorphous Al₀.₉La₀.₁O₁.₅ on monolayer MoS₂", "family": "amorphous insulators on monolayer channels", "design": {"channel": "MoS2", "host": "Al", "guest": "La", "share": 0.1, "nitrogen": 0}, "what": "one periodic stack of amorphous Al₀.₉La₀.₁O₁.₅ and monolayer MoS₂, with two interfaces", "formula": "Al47La5Mo12H8O82S24", "method": "A stack is periodic, with one perfect trigonal prismatic sheet of 12 formula units between the two faces of a film of the insulator. The film was melted and quenched alone by the learned potential PET-MAD, with every mass set to 25 u, and four hydrogens on each face, which extra anions balance (two H₂O in an oxide). Restraints kept it within 21 Å, the anions apart, and each hydrogen on an anion near its face. That potential, with D3's dispersion, laid the sheet on the film and set the stack's height. Then r²SCAN+rVV10 relaxed its atoms for up to about eight steps at Γ, and r²SCAN at one other k-point lined up the sheet and the film's middle by the potentials at their atoms. The insulator's edges are medians over 6 cells of the glass alone, which PET-MAD quenched and r²SCAN relaxed. They are from PBE0 with 1/ε∞ of exact exchange, in one snapshot of PET-MAD's zero-point and 300 K vibrations. The sheet is cut from the 2H crystal, as r²SCAN+rVV10 relaxes that. Its edges are the free sheet's in HSE06, each moved as spin–orbit coupling moves r²SCAN's. The code is our DFT code, but for the crystal, the spin–orbit shifts and the glass's ε∞, which are VASP's.", "check_against_measurements": {"summary": "This method failed its check, against 20 barriers for holes by photoemission on MoS₂ and WS₂ of one or more layers. A change of insulator was 1.31 eV off (root mean square), where 0.5 was allowed and predicting no change gives 1.28. The values were 1.0 eV off, and the worst, one each of TiO₂ and ZnO, 2.5 eV. Three changes of channel on silica were 0.95 eV off, against 0.57. Six conduction edges by internal photoemission were from 0.4 eV too low to 1.4 eV too high. These figures are from before hydrogen was tethered to the anions in the melt. The channel's gap, which the barrier for electrons subtracts, is unchecked, as are the density, the permittivity and the bonds.", "properties": {}}, "caveats": ["The barriers rest on the dipoles of the film's faces, which the potential and the assumed amount of hydrogen set, and the standard errors leave that out. The potential feels no long-range field, and nothing keeps a film unpolarised. So a stack's barriers are for the film's middle, between faces whose own can differ by 2 eV. An insulator that is grown on a sheet may meet it quite differently, and its screening of the sheet's gap isn't included.", "A stack has a gap if r²SCAN gives it over 0.3 eV at its one k-point. The others are averaged in, and the mean is unsound if they are the majority.", "By our own rule, a cell is partly crystallised if its cations' strongest Bragg peak is over half a perfect crystal's. Glassy ones have 0.15 to 0.4 of it, and some lie between.", "The hybrid's gaps of these glasses can miss those of real films by about 2 eV either way. Silica's is 9.9 eV against a measured 8.9 (Afanas'ev and Stesmans, 2000).", "The quick quench leaves defects in some films, such as molecules of water, or silicon with under four anions."], "against_photoemission": "This very pair wasn't compared. In the check's Al₂O₃ on monolayer MoS₂, the insulator's conduction edge over the channel's valence edge is 0.31 eV above one group's measured value, and the barrier for holes is 0.61 eV below one group's measured value. In the check's Al₂O₃ on multilayer MoS₂, the barrier for holes is within 0.1 eV of the median of 2 series of measurements (whose values span 0.0 eV). This design may miss by another amount.", "this_stack": {"electron_barrier_ev": 3.198, "hole_barrier_ev": 1.777, "r2scan_gap_at_one_k_point_ev": 1.778}, "mean_of_all_stacks": {"electron_barrier_ev": 2.324, "hole_barrier_ev": 2.651, "percent_with_a_gap": 100.0}, "partly_crystallised": false, "strongest_bragg_peak_of_the_cations": 0.204, "closest_pair_across_without_hydrogen": {"atoms": "S–O", "angstrom": 3.0}, "hydrogens_on_no_anion": 0, "oxygens_with_two_or_more_hydrogens": 0, "quench_ps": 14.1, "structure_from_learned_potential": {"lattice_angstrom": [[11.0, 0.0, 0.0], [-5.5, 9.526, 0.0], [0.0, 0.0, 25.483]], "sites_fractional": [["Mo", 0.1785, 0.655, 0.0637], ["S", 0.8454, 0.3221, 0.0021], ["S", 0.847, 0.3209, 0.124], ["Mo", 0.3438, 0.9874, 0.064], ["S", 0.0111, 0.6549, 0.0032], ["S", 0.0114, 0.6552, 0.1248], ["Mo", 0.1778, 0.1545, 0.064], ["S", 0.8444, 0.8206, 0.0031], ["S", 0.8457, 0.8227, 0.125], ["Mo", 0.345, 0.4882, 0.0639], ["S", 0.0123, 0.1544, 0.0025], ["S", 0.0116, 0.1555, 0.1246], ["Mo", 0.5117, 0.8209, 0.0637], ["S", 0.1794, 0.4887, 0.0026], ["S", 0.1776, 0.4878, 0.1245], ["Mo", 0.5105, 0.3224, 0.065], ["S", 0.1782, 0.9885, 0.0027], ["S", 0.178, 0.9884, 0.1251], ["Mo", 0.6779, 0.656, 0.0644], ["S", 0.3446, 0.321, 0.0032], ["S", 0.3434, 0.3217, 0.1253], ["Mo", 0.8462, 0.9881, 0.0637], ["S", 0.5115, 0.6542, 0.0028], ["S", 0.5106, 0.6548, 0.1252], ["Mo", 0.6805, 0.1559, 0.0636], ["S", 0.3451, 0.8218, 0.0028], ["S", 0.3459, 0.8222, 0.1245], ["Mo", 0.8448, 0.4874, 0.0639], ["S", 0.5117, 0.1557, 0.0041], ["S", 0.5123, 0.155, 0.1249], ["Mo", 0.0113, 0.8219, 0.0639], ["S", 0.6764, 0.4885, 0.0045], ["S", 0.6786, 0.4892, 0.1253], ["Mo", 0.0119, 0.3211, 0.063], ["S", 0.6794, 0.9883, 0.003], ["S", 0.6792, 0.9888, 0.1245], ["O", 0.1155, 0.8276, 0.4238], ["Al", 0.4113, 0.2893, 0.6485], ["Al", 0.4063, 0.7401, 0.3372], ["O", 0.7907, 0.4908, 0.6854], ["Al", 0.4557, 0.0599, 0.3301], ["Al", 0.8677, 0.235, 0.5874], ["Al", 0.1765, 0.4358, 0.5726], ["Al", 0.8452, 0.5688, 0.8352], ["Al", 0.1013, 0.4969, 0.3479], ["Al", 0.2897, 0.2524, 0.7734], ["O", 0.2427, 0.2034, 0.6131], ["O", 0.9174, 0.7609, 0.4929], ["O", 0.6232, 0.9966, 0.4869], ["O", 0.3086, 0.2036, 0.4759], ["O", 0.3082, 0.2016, 0.7098], ["O", 0.2128, 0.7818, 0.2304], ["O", 0.8814, 0.0881, 0.7092], ["O", 0.761, 0.2852, 0.5474], ["Al", 0.884, 0.7588, 0.5631], ["O", 0.0207, 0.7229, 0.5815], ["O", 0.7427, 0.4498, 0.8881], ["O", 0.6721, 0.1638, 0.7482], ["O", 0.6375, 0.1653, 0.8586], ["O", 0.4263, 0.3961, 0.2858], ["Al", 0.1413, 0.0204, 0.6056], ["O", 0.7534, 0.7159, 0.7133], ["O", 0.9007, 0.2124, 0.8028], ["O", 0.8421, 0.276, 0.4448], ["O", 0.7464, 0.6841, 0.6101], ["La", 0.4756, 0.2453, 0.8899], ["O", 0.7877, 0.0442, 0.5889], ["O", 0.7171, 0.5036, 0.3182], ["O", 0.4291, 0.4302, 0.7702], ["La", 0.1793, 0.8989, 0.8194], ["Al", 0.8502, 0.6476, 0.3555], ["Al", 0.161, 0.7787, 0.2944], ["Al", 0.3366, 0.4753, 0.3068], ["O", 0.7389, 0.8522, 0.5257], ["O", 0.9941, 0.7005, 0.8731], ["O", 0.9519, 0.6814, 0.774], ["La", 0.0939, 0.6775, 0.4918], ["O", 0.543, 0.957, 0.6781], ["Al", 0.3195, 0.2377, 0.5459], ["O", 0.1329, 0.3099, 0.434], ["Al", 0.449, 0.2205, 0.4359], ["Al", 0.4601, 0.8546, 0.4638], ["O", 0.5906, 0.5981, 0.4537], ["O", 0.5181, 0.4673, 0.6585], ["O", 0.7584, 0.2189, 0.6453], ["La", 0.5351, 0.5893, 0.5486], ["Al", 0.8814, 0.4184, 0.4049], ["O", 0.5353, 0.026, 0.5737], ["O", 0.9018, 0.4044, 0.3372], ["Al", 0.3969, 0.7402, 0.6401], ["O", 0.2699, 0.9574, 0.3167], ["Al", 0.8468, 0.775, 0.7732], ["O", 0.4849, 0.8169, 0.3994], ["O", 0.9661, 0.3818, 0.7213], ["Al", 0.8235, 0.2111, 0.7073], ["O", 0.0978, 0.478, 0.5208], ["Al", 0.5347, 0.3756, 0.3275], ["O", 0.16, 0.4093, 0.3106], ["O", 0.4851, 0.3465, 0.3912], ["Al", 0.7624, 0.3757, 0.2949], ["Al", 0.1486, 0.1675, 0.4423], ["O", 0.0631, 0.505, 0.4173], ["O", 0.1494, 0.9252, 0.6605], ["O", 0.8252, 0.426, 0.795], ["Al", 0.4016, 0.5663, 0.7412], ["O", 0.7703, 0.9023, 0.7886], ["O", 0.1209, 0.0454, 0.3926], ["La", 0.7244, 0.8746, 0.6665], ["O", 0.5836, 0.2425, 0.4786], ["O", 0.4527, 0.1449, 0.6536], ["Al", 0.5395, 0.5354, 0.8236], ["O", 0.5805, 0.2339, 0.3117], ["Al", 0.9187, 0.5309, 0.7324], ["O", 0.9718, 0.9485, 0.5822], ["Al", 0.701, 0.5733, 0.6684], ["O", 0.835, 0.7638, 0.3997], ["Al", 0.9418, 0.0728, 0.7751], ["O", 0.4275, 0.6883, 0.4866], ["Al", 0.2194, 0.9649, 0.3821], ["O", 0.0815, 0.623, 0.6845], ["O", 0.1207, 0.2309, 0.7789], ["O", 0.006, 0.0282, 0.4778], ["O", 0.3292, 0.8654, 0.4987], ["O", 0.0332, 0.3474, 0.6191], ["O", 0.8252, 0.5367, 0.416], ["O", 0.3998, 0.5791, 0.3659], ["O", 0.3607, 0.9699, 0.8823], ["O", 0.9475, 0.2045, 0.5252], ["O", 0.0062, 0.9468, 0.7802], ["O", 0.4933, 0.9255, 0.3065], ["O", 0.2204, 0.4729, 0.7269], ["O", 0.9954, 0.7202, 0.3172], ["O", 0.3406, 0.9628, 0.7442], ["Al", 0.9007, 0.0191, 0.5334], ["O", 0.2954, 0.8199, 0.6149], ["Al", 0.303, 0.0451, 0.6954], ["O", 0.533, 0.7841, 0.5944], ["Al", 0.7611, 0.2478, 0.809], ["O", 0.3122, 0.1525, 0.8215], ["Al", 0.58, 0.1008, 0.6364], ["Al", 0.0252, 0.3407, 0.4726], ["Al", 0.5167, 0.9866, 0.8637], ["O", 0.594, 0.8801, 0.8838], ["O", 0.1262, 0.5117, 0.8179], ["O", 0.2217, 0.6818, 0.3333], ["Al", 0.5147, 0.9982, 0.7421], ["O", 0.5143, 0.9162, 0.8001], ["Al", 0.7037, 0.1804, 0.4881], ["Al", 0.1171, 0.479, 0.6729], ["Al", 0.6475, 0.3556, 0.536], ["Al", 0.0763, 0.3673, 0.7769], ["O", 0.4952, 0.3189, 0.5706], ["O", 0.7265, 0.6364, 0.8196], ["Al", 0.3548, 0.9435, 0.5605], ["Al", 0.608, 0.8317, 0.8164], ["O", 0.26, 0.5661, 0.6228], ["O", 0.4705, 0.7037, 0.696], ["O", 0.415, 0.6558, 0.2743], ["Al", 0.6351, 0.9273, 0.5519], ["Al", 0.1195, 0.7542, 0.6385], ["O", 0.8001, 0.3718, 0.2307], ["Al", 0.7613, 0.6276, 0.4575], ["O", 0.4059, 0.064, 0.3981], ["O", 0.479, 0.4409, 0.8796], ["O", 0.4913, 0.6596, 0.8022], ["O", 0.2616, 0.033, 0.5571], ["Al", 0.9874, 0.8863, 0.4364], ["O", 0.7253, 0.5305, 0.52], ["O", 0.2964, 0.3919, 0.5453], ["Al", 0.478, 0.6459, 0.4262], ["H", 0.4974, 0.681, 0.2537], ["H", 0.2018, 0.6954, 0.2169], ["H", 0.7385, 0.3774, 0.2055], ["H", 0.4725, 0.9117, 0.2692], ["H", 0.7303, 0.5019, 0.9158], ["H", 0.6375, 0.8812, 0.9167], ["H", 0.0884, 0.5004, 0.8525], ["H", 0.9933, 0.6871, 0.9104]]}, "structure_after_r2scan": {"lattice_angstrom": [[11.0, 0.0, 0.0], [-5.5, 9.526, 0.0], [0.0, 0.0, 25.483]], "sites_fractional": [["Mo", 0.1844, 0.6247, 0.0645], ["S", 0.8513, 0.292, 0.0028], ["S", 0.852, 0.2907, 0.1256], ["Mo", 0.3501, 0.9572, 0.0647], ["S", 0.0168, 0.6241, 0.0036], ["S", 0.0174, 0.6238, 0.1261], ["Mo", 0.1835, 0.1235, 0.0649], ["S", 0.8506, 0.7909, 0.0036], ["S", 0.8513, 0.7918, 0.1264], ["Mo", 0.3511, 0.4586, 0.0644], ["S", 0.0178, 0.124, 0.0032], ["S", 0.0177, 0.1251, 0.1261], ["Mo", 0.5171, 0.791, 0.0643], ["S", 0.1847, 0.4585, 0.003], ["S", 0.1842, 0.458, 0.1258], ["Mo", 0.5164, 0.2907, 0.0654], ["S", 0.1835, 0.9571, 0.0034], ["S", 0.184, 0.9573, 0.1264], ["Mo", 0.6835, 0.6256, 0.0652], ["S", 0.3497, 0.2902, 0.0037], ["S", 0.3498, 0.2913, 0.1262], ["Mo", 0.8518, 0.9581, 0.0649], ["S", 0.5178, 0.625, 0.0031], ["S", 0.5164, 0.6251, 0.1262], ["Mo", 0.6853, 0.1257, 0.0644], ["S", 0.3506, 0.7914, 0.003], ["S", 0.3515, 0.7911, 0.1255], ["Mo", 0.8509, 0.4572, 0.0647], ["S", 0.5172, 0.1244, 0.0038], ["S", 0.5178, 0.124, 0.1262], ["Mo", 0.0173, 0.7909, 0.065], ["S", 0.6828, 0.4581, 0.0048], ["S", 0.6836, 0.4582, 0.1259], ["Mo", 0.0178, 0.2913, 0.0642], ["S", 0.6856, 0.9583, 0.0039], ["S", 0.6843, 0.9583, 0.1258], ["O", 0.114, 0.8353, 0.4219], ["Al", 0.4061, 0.2959, 0.6494], ["Al", 0.4074, 0.7503, 0.3364], ["O", 0.7857, 0.4956, 0.6861], ["Al", 0.4558, 0.0693, 0.33], ["Al", 0.8662, 0.2427, 0.5875], ["Al", 0.1744, 0.4443, 0.573], ["Al", 0.8436, 0.5752, 0.8347], ["Al", 0.1016, 0.506, 0.3475], ["Al", 0.2865, 0.258, 0.7736], ["O", 0.2394, 0.2088, 0.6129], ["O", 0.9181, 0.7705, 0.4918], ["O", 0.6218, 0.0084, 0.486], ["O", 0.3079, 0.213, 0.4757], ["O", 0.3025, 0.2061, 0.7102], ["O", 0.2184, 0.7915, 0.2305], ["O", 0.8776, 0.0941, 0.7097], ["O", 0.7605, 0.2959, 0.5474], ["Al", 0.878, 0.7559, 0.5623], ["O", 0.0168, 0.7245, 0.581], ["O", 0.7372, 0.4589, 0.8882], ["O", 0.6697, 0.1704, 0.7483], ["O", 0.635, 0.1715, 0.859], ["O", 0.4275, 0.4075, 0.2837], ["Al", 0.1368, 0.0256, 0.6044], ["O", 0.7503, 0.722, 0.7137], ["O", 0.8974, 0.2166, 0.8036], ["O", 0.8431, 0.2867, 0.4457], ["O", 0.7421, 0.6888, 0.6107], ["La", 0.4715, 0.2492, 0.8904], ["O", 0.7851, 0.0516, 0.588], ["O", 0.716, 0.5118, 0.3177], ["O", 0.4266, 0.4351, 0.7713], ["La", 0.1747, 0.904, 0.8197], ["Al", 0.8511, 0.6558, 0.3549], ["Al", 0.1617, 0.7883, 0.2944], ["Al", 0.3374, 0.4857, 0.3057], ["O", 0.7339, 0.8596, 0.5244], ["O", 0.9923, 0.7042, 0.8734], ["O", 0.9477, 0.687, 0.774], ["La", 0.094, 0.6861, 0.4908], ["O", 0.5387, 0.9636, 0.6773], ["Al", 0.3178, 0.2462, 0.546], ["O", 0.1295, 0.3171, 0.4333], ["Al", 0.4482, 0.231, 0.4356], ["Al", 0.4601, 0.8657, 0.4627], ["O", 0.5891, 0.6032, 0.4526], ["O", 0.5124, 0.4733, 0.6607], ["O", 0.7553, 0.2248, 0.6451], ["La", 0.5316, 0.5988, 0.548], ["Al", 0.8815, 0.4269, 0.4048], ["O", 0.5332, 0.0353, 0.573], ["O", 0.901, 0.4116, 0.3369], ["Al", 0.3962, 0.7501, 0.6405], ["O", 0.2697, 0.9676, 0.3168], ["Al", 0.8432, 0.7816, 0.7736], ["O", 0.485, 0.8266, 0.3985], ["O", 0.9641, 0.3879, 0.7218], ["Al", 0.8207, 0.2177, 0.7069], ["O", 0.0962, 0.4859, 0.5206], ["Al", 0.5333, 0.3843, 0.3261], ["O", 0.161, 0.4203, 0.3094], ["O", 0.4764, 0.3496, 0.3887], ["Al", 0.7625, 0.3845, 0.2945], ["Al", 0.1477, 0.1764, 0.4421], ["O", 0.0634, 0.516, 0.4162], ["O", 0.1451, 0.9305, 0.6597], ["O", 0.8258, 0.4323, 0.7956], ["Al", 0.4008, 0.5714, 0.7403], ["O", 0.768, 0.9081, 0.789], ["O", 0.1221, 0.0557, 0.3922], ["La", 0.7243, 0.8815, 0.6649], ["O", 0.5861, 0.2589, 0.4778], ["O", 0.449, 0.1522, 0.6534], ["Al", 0.5364, 0.5419, 0.8243], ["O", 0.5803, 0.2423, 0.3107], ["Al", 0.9156, 0.5367, 0.732], ["O", 0.9664, 0.9496, 0.5813], ["Al", 0.6959, 0.5783, 0.669], ["O", 0.8351, 0.7726, 0.3986], ["Al", 0.9382, 0.0784, 0.7755], ["O", 0.4296, 0.7, 0.4853], ["Al", 0.2208, 0.9757, 0.3823], ["O", 0.0788, 0.6298, 0.685], ["O", 0.1174, 0.2349, 0.7792], ["O", 0.0046, 0.0364, 0.4771], ["O", 0.3285, 0.8742, 0.4981], ["O", 0.0308, 0.3563, 0.6194], ["O", 0.8241, 0.5446, 0.4155], ["O", 0.4042, 0.5906, 0.3643], ["O", 0.3585, 0.975, 0.8835], ["O", 0.9483, 0.2123, 0.526], ["O", 0.004, 0.9525, 0.7814], ["O", 0.4924, 0.9346, 0.306], ["O", 0.2185, 0.4787, 0.7274], ["O", 0.9931, 0.7257, 0.3145], ["O", 0.3375, 0.9703, 0.7442], ["Al", 0.8977, 0.024, 0.533], ["O", 0.2932, 0.8276, 0.6144], ["Al", 0.2984, 0.0505, 0.6948], ["O", 0.5302, 0.7928, 0.5939], ["Al", 0.7591, 0.2534, 0.8091], ["O", 0.3109, 0.1607, 0.8226], ["Al", 0.5766, 0.1085, 0.6359], ["Al", 0.0239, 0.3464, 0.4736], ["Al", 0.514, 0.9925, 0.8634], ["O", 0.592, 0.8868, 0.8833], ["O", 0.1282, 0.509, 0.8217], ["O", 0.2224, 0.6916, 0.3332], ["Al", 0.5115, 0.0049, 0.7415], ["O", 0.5113, 0.9231, 0.7998], ["Al", 0.7019, 0.1918, 0.4882], ["Al", 0.116, 0.4863, 0.6734], ["Al", 0.6488, 0.3688, 0.5366], ["Al", 0.0741, 0.3715, 0.7772], ["O", 0.4945, 0.3302, 0.57], ["O", 0.7243, 0.6435, 0.8205], ["Al", 0.3527, 0.9516, 0.5601], ["Al", 0.6044, 0.8376, 0.8155], ["O", 0.2586, 0.5748, 0.6233], ["O", 0.4691, 0.7116, 0.6961], ["O", 0.4138, 0.6663, 0.2726], ["Al", 0.632, 0.9358, 0.5512], ["Al", 0.1168, 0.7595, 0.6379], ["O", 0.8024, 0.3845, 0.2301], ["Al", 0.7614, 0.6376, 0.4569], ["O", 0.4077, 0.073, 0.3983], ["O", 0.4804, 0.4491, 0.8813], ["O", 0.4883, 0.6652, 0.802], ["O", 0.259, 0.0403, 0.5563], ["Al", 0.9874, 0.8955, 0.4358], ["O", 0.7298, 0.5461, 0.5216], ["O", 0.2931, 0.3993, 0.5455], ["Al", 0.4799, 0.6563, 0.4253], ["H", 0.4991, 0.6926, 0.2537], ["H", 0.2296, 0.7127, 0.2216], ["H", 0.7496, 0.4066, 0.2058], ["H", 0.4693, 0.9207, 0.2689], ["H", 0.705, 0.5129, 0.9075], ["H", 0.6456, 0.8968, 0.9145], ["H", 0.084, 0.4923, 0.8554], ["H", 0.9923, 0.6829, 0.91]]}, "definitions": "The barrier for holes is the channel's valence edge less the insulator's, and that for electrons is the insulator's conduction edge less the channel's. By our own rule, the glass's valence edge passes over one filled level for every 20 anions, which in oxides usually puts it 0.2 to 0.7 eV under the highest, and with nitrogen can put it further. Its conduction edge passes over up to as many empty levels that are spread over fewer than ten atoms.", "run_times": ["r²SCAN and HSE06 on the channel in our DFT code, 2 runs (3 to 12 atoms): 8 to 30 s each on 16 vCPUs (AMD EPYC, Intel Xeon).", "melt, quench and vibrations of the glass with PET-MAD, 6 runs (120 atoms): 2,777 to 2,895 s each on 4 vCPUs (AMD EPYC).", "r²SCAN relaxation of the glass in our DFT code, 6 runs (120 atoms): 106 to 367 s each on 16 vCPUs (AMD EPYC, Intel Xeon).", "levels of the glass in our DFT code, once with HSE06 and twice with dielectric-dependent PBE0, 6 runs (120 atoms): 172 to 497 s each on 16 vCPUs (AMD EPYC, Intel Xeon).", "melt and quench of the film with PET-MAD, 16 runs (142 atoms): 2,081 to 4,354 s each on 4 vCPUs (AMD EPYC).", "relaxation of the sheet on the film with PET-MAD and D3, 16 runs (178 atoms): 449 to 817 s each on 4 vCPUs (AMD EPYC).", "r²SCAN+rVV10 relaxation of the stack in our DFT code, 16 runs (178 atoms): 58 to 168 s each on 16 vCPUs (AMD EPYC, Intel Xeon)."]}